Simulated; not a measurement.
{"formula": "MnSnO4", "space_group": "Cmmm", "property": "infrared spectrum", "method": {"name": "r²SCAN+U (U = 1.7 eV on Mn), from the harmonic vibrations at Γ and the Born charges, with those charges from Berry phases, and with the electronic permittivity in PBEsol+U (U = 3.9 eV on Mn)", "program": "dft", "known_error": "In our tests of r²SCAN on 200 measured infrared and Raman lines of 41 crystals, half of the frequencies were within 1.6% and nine in ten within 7%, soft ones worst, but no intensity was compared with a measurement; none of those tests was on a magnet."}, "notes": ["By symmetry, the optical modes are 2Ag + 2B1g + B2g + B3g, seen in Raman spectra alone; and 3B1u + 3B2u + 3B3u, seen in infrared spectra alone.", "Only a few kinds of bond are examined in naming a mode's motion, so it may also stretch others.", "The magnetic order has less symmetry than the atoms, and the modes are averaged over its domains, so any splitting that it causes is left out.", "The lines are at their harmonic, transverse frequencies. Stability away from Γ wasn't calculated. Intensities are areas, averaged over directions and for a mole of the formula as it's written. A relative one has the largest as 100, and is null where symmetry forbids the line. Brackets give the direction of the field that is absorbed. Only the main shares of the kinetic energy are given.", "The values leave out spin–orbit coupling.", "The remaining notes are on the crystal's structure and ground state.", "In our tests on oxides, the gap in r²SCAN with a U missed measured ones by 0.5 eV on average, and was about as often too wide as too narrow.", "r²SCAN+U can choose the wrong magnetic order, or give one to a crystal that really has none."], "caution": "Some of these results are doubtful; see the notes after them.", "values": {"infrared_active_lines": 9, "strongest_line_cm-1": 422, "its_intensity_km_per_mol": 2406, "total_intensity_km_per_mol": 6639, "highest_polar_longitudinal_frequency_cm-1": 778, "lines": [{"frequency_cm-1": 114, "symmetry": "B1g", "relative_intensity": null, "raman_active": true, "kinetic_energy": "O 100%"}, {"frequency_cm-1": 196, "symmetry": "B1u (∥ c)", "relative_intensity": 1, "raman_active": false, "kinetic_energy": "Mn 55%, Sn 36%"}, {"frequency_cm-1": 244, "symmetry": "B2u (∥ b)", "relative_intensity": 22, "raman_active": false, "kinetic_energy": "O 64%, Sn 34%"}, {"frequency_cm-1": 268, "symmetry": "B3u (∥ a)", "relative_intensity": 10, "raman_active": false, "kinetic_energy": "O 62%, Sn 34%"}, {"frequency_cm-1": 336, "symmetry": "B2u (∥ b)", "relative_intensity": 0, "raman_active": false, "kinetic_energy": "Mn 56%, O 29%, Sn 15%"}, {"frequency_cm-1": 389, "symmetry": "B1g", "relative_intensity": null, "raman_active": true, "kinetic_energy": "O 100%"}, {"frequency_cm-1": 414, "symmetry": "B3u (∥ a)", "relative_intensity": 16, "raman_active": false, "kinetic_energy": "Mn 70%, O 20%"}, {"frequency_cm-1": 422, "symmetry": "B1u (∥ c)", "relative_intensity": 100, "raman_active": false, "kinetic_energy": "O 74%, Mn 22%", "motion": "stretches Mn–O"}, {"frequency_cm-1": 467, "symmetry": "B3g", "relative_intensity": null, "raman_active": true, "kinetic_energy": "O 100%", "motion": "stretches Mn–O"}, {"frequency_cm-1": 528, "symmetry": "B2g", "relative_intensity": null, "raman_active": true, "kinetic_energy": "O 100%"}, {"frequency_cm-1": 575, "symmetry": "B3u (∥ a)", "relative_intensity": 87, "raman_active": false, "kinetic_energy": "O 91%", "motion": "stretches Mn–O"}, {"frequency_cm-1": 598, "symmetry": "B1u (∥ c)", "relative_intensity": 8, "raman_active": false, "kinetic_energy": "O 90%"}, {"frequency_cm-1": 618, "symmetry": "B2u (∥ b)", "relative_intensity": 32, "raman_active": false, "kinetic_energy": "O 80%, Mn 19%", "motion": "stretches Mn–O"}, {"frequency_cm-1": 657, "symmetry": "Ag", "relative_intensity": null, "raman_active": true, "kinetic_energy": "O 100%", "motion": "stretches Mn–O"}, {"frequency_cm-1": 781, "symmetry": "Ag", "relative_intensity": null, "raman_active": true, "kinetic_energy": "O 100%", "motion": "stretches Mn–O"}]}, "structure": {"cell": {"a": 6.43, "b": 6.527, "c": 3.059}, "sites": [["Mn", "2a", 0, 0, 0], ["Sn", "2c", 0.5, 0, 0.5], ["O", "4g", 0.2937, 0, 0], ["O", "4j", 0, 0.1817, 0.5]], "relaxed_in": "r²SCAN+U (U = 1.7 eV on Mn)", "starting_structure": "a calculated one, made by putting other elements into a structure from the Materials Project or the Crystallography Open Database and relaxing it with the learned potential PET-OMat"}, "ground_state": {"method": "r²SCAN+U", "program": "dft", "energy_above_hull_meV_per_atom": 57, "magnetic_order": "antiferromagnetic"}, "notes_on_the_results": {"notes": ["HSE06 gave no electronic permittivity. The response to a field didn't converge with the k-points of our usual mesh, and no finer one was run. So PBEsol stood in for HSE06, with a U of 3.9 eV on Mn. In our tests PBEsol+U's value was 8 to 34% above HSE06's in seven magnets, and 81% in one with a narrow gap, so it doesn't compare well with another crystal's in HSE06.", "The second strongest line, at 575 cm⁻¹, is 87% as strong as the strongest, so a small error could make them change places.", "The Born charges, as means over directions and each element's atoms, are 4.50 for Mn, 4.81 for Sn and −2.33 for O. A line's dipole needn't follow from the mean Born charges, since their principal values run from 2.07 to 6.32 for Mn and from −4.00 to −0.97 for O.", "The remaining notes are on the crystal's structure and ground state.", "The crystal lies 57 meV per atom above another structure of this formula, one from our own calculations in space group Pbcn."]}, "run_times": {"this_property": ["r²SCAN+U finite-difference Γ-point phonons with their ground state (12 atoms, 120 k-points, spin-polarised): 1.9 min on 16 vCPUs (Intel Xeon).", "r²SCAN+U single point with Berry-phase polarisation, 13 runs (12 atoms, 280 k-points, spin-polarised): 15 to 37 s each on 16 vCPUs (Intel Xeon), summing to 5.3 min.", "HSE06 single point (12 atoms, 32 k-points, spin-polarised): 21 s on 16 vCPUs (Intel Xeon).", "HSE06 DFPT permittivity and Born charges with their ground state (12 atoms, 32 k-points, spin-polarised): 12 min on 16 vCPUs (Intel Xeon).", "PBEsol+U single point, 2 runs (12 atoms, spin-polarised): 7 s (72 k-points) and 41 s (288 k-points) on 4 vCPUs.", "PBEsol+U single point with band energies (12 atoms, 288 k-points, bands at 271 k-points, spin-polarised): 12 s on 16 vCPUs (Intel Xeon).", "PBEsol+U single point with band energies (12 atoms, 288 k-points, bands at 10 k-points, spin-polarised): 39 s on 4 vCPUs (Intel Xeon).", "PBEsol+U DFPT permittivity and Born charges with their ground state (12 atoms, 180 k-points, further k-points of its own for the field's response, spin-polarised): 61 s on 16 vCPUs (Intel Xeon).", "Together these used 5.7 vCPU-hours."]}}